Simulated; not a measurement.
{"formula": "RbNpS2", "space_group": "R-3m", "property": "band gap", "method": {"name": "HSE06, without phonons or spin–orbit coupling", "program": "dft", "known_error": "We have no test on such magnets, and in our tests on four magnetic dioxides of actinides HSE06 missed the measured gap by 0.3 eV on average."}, "notes": ["The least direct gap is taken within one spin.", "HSE06 with spin–orbit coupling isn't set up here for magnets.", "Spin–orbit coupling, which is left out, splits a partly filled f shell, and may change this gap markedly.", "Coordinates of k are in the reciprocal axes of the conventional cell.", "The remaining notes are on the crystal's structure and ground state.", "A partly filled 5f shell has several states in r²SCAN, and a calculation can end in one that is up to 0.1 eV per atom above the lowest, with another gap and another ranking of the magnetic orders.", "The ground state's moments on neptunium are the spins alone, without the orbital moments that spin–orbit coupling brings. The real moments on neptunium, and their order, may be quite different, or they may vanish.", "r²SCAN puts the filled 5f levels of neptunium too high and the empty ones too low, so the real gap may be much wider than r²SCAN's.", "The ground state's two gaps alone don't show whether spin–orbit coupling has inverted the bands.", "r²SCAN+rVV10 can choose the wrong magnetic order, or give one to a crystal that really has none."], "caution": "Some of these results are doubtful; see the notes after them.", "structure": {"cell": {"a": 4.167, "c": 22.872}, "sites": [["Rb", "3a", 0, 0, 0], ["Np", "3b", 0, 0, 0.5], ["S", "6c", 0, 0, 0.2327]], "relaxed_in": "r²SCAN+rVV10", "starting_structure": "a calculated one from the Alexandria database"}, "values": {"band_gap_eV": 1.1, "gap_type": "indirect", "valence_top_at": "Γ", "conduction_bottom_at": "zone-boundary point k = (0, 0.5, 1)", "least_direct_gap_eV": 1.46, "least_direct_gap_at": "zone-boundary point k = (0, 0.5, 1)", "band_gap_with_spin_orbit_eV": null}, "ground_state": {"method": "r²SCAN+rVV10", "program": "dft", "energy_above_hull_meV_per_atom": 0, "band_gap_eV": 0.51, "band_gap_with_spin_orbit_eV": 0.21, "magnetic_order": "ferromagnetic", "kind_of_order_is_decided_in_this_method": false}, "notes_on_the_results": {"notes": ["Both edges belong to the majority spin.", "HSE06's state is the lower of two that were found with the d or f orbitals filled differently, by 21 meV per atom.", "The remaining notes are on the crystal's structure and ground state.", "The magnetic order is undecided, since the lowest states are too close to rank with confidence.", "The gap depends on the order: in r²SCAN+rVV10 and on the same k-points, another state, with opposed spins and no net moment, has a gap that is 0.19 eV wider."]}, "run_times": {"this_property": ["HSE06 single point with band energies, 2 runs (4 atoms, 64 k-points, bands at 4 k-points, spin-polarised): 1.7 to 4.5 min each on 16 vCPUs (Intel Xeon).", "PBEsol+U single point, 3 runs (4 atoms, 24 k-points, spin-polarised): 8 to 30 s each on 4 vCPUs (Intel Xeon), summing to 60 s.", "PBEsol+U search for the lowest filling of the orbitals (4 atoms, 24 k-points, spin-polarised, light settings): 50 s on 4 vCPUs (Intel Xeon).", "Together these used 1.8 vCPU-hours."]}}